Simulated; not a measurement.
{"formula": "Rb3Mn2GeBr9", "space_group": "P-3m1", "property": "orbital make-up of the electronic states", "method": {"name": "r²SCAN+U+rVV10 (U = 1.7 eV on Mn), with Löwdin's projections of the states", "program": "our DFT code", "known_error": "In our tests on eleven compounds of Cr to Ni, VASP's U, which acts on other orbitals than our DFT code's, gave the d states 1 to 9 points more of the valence edge, in one made the lowest empty state another band's, and moved the d states' centre up by up to 0.4 eV and the anion's p down by up to 0.6 in the five where those were compared, while another choice of orbitals often changes a share by 10 to 60% of itself."}, "notes": ["Our DFT code projects the states on free atoms' orbitals, made orthogonal by Löwdin's method, and our own script averages over energy, so counts and shares are approximate.", "A shell's centre is the mean energy of the middle 80% of its filled states, over all its element's atoms, and its marks are the means around their 10% and 90% points. Its count includes its share of the bonds, so a formally empty shell has one too.", "Energies are from the valence-band top, and states are counted down to −12 eV, or −17 for Rb 4p, Ge 4s, Ge 4p and Br 4p. A shell may have gaps between its marks, so its centre is a mean and needn't be a level. Weight in a distant band can pull a mark far out, and the centre too.", "The U lowers the filled states of the shell that it acts on and raises the empty ones, so these figures depend on its size.", "The shares of the highest filled and the lowest empty state are means over any states that are degenerate with them. Those within 0.3 eV can differ, since a flatter band nearby can outweigh that state.", "The rest of the states lies in shells that aren't named, such as most elements' outer s, or in no orbital, as between the atoms. At the lowest empty state it is so large that the named shells are a poor description. Most metals' empty p shells aren't projected on, so their neighbours' counts and shares take in part of that weight.", "These states are calculated without spin–orbit coupling, which would split Br 4p and Rb 4p.", "The remaining notes are on the crystal's structure and ground state.", "In our tests on five chlorides and bromides, the gap in r²SCAN with a U was up to 1.5 eV too narrow.", "r²SCAN+U+rVV10 can choose the wrong magnetic order, or give one to a crystal that really has none."], "caution": "The crystal's structure or ground state is in some doubt; see the notes after the results.", "structure": {"cell": {"a": 7.603, "c": 9.314}, "sites": [["Rb", "1a", 0, 0, 0], ["Rb", "2d", "1/3", "2/3", 0.3333], ["Mn", "2d", "1/3", "2/3", 0.8373], ["Ge", "1b", 0, 0, 0.5], ["Br", "3e", 0.5, 0, 0], ["Br", "6i", 0.1695, 0.8305, 0.6706]], "relaxed_in": "r²SCAN+U+rVV10 (U = 1.7 eV on Mn)", "starting_structure": "a calculated one from the Alexandria database"}, "values": {"filled_shells": {"Rb 4p": {"electrons_per_atom": 6.0, "centre_eV": -10.18, "lower_mark_eV": -10.2, "upper_mark_eV": -10.1}, "Mn 3d": {"electrons_per_atom": 5.2, "centre_eV": -3.68, "lower_mark_eV": -4.6, "upper_mark_eV": -1.6}, "Ge 4s": {"electrons_per_atom": 1.9, "centre_eV": -6.16, "lower_mark_eV": -9.6, "upper_mark_eV": -0.3}, "Ge 4p": {"electrons_per_atom": 1.6, "centre_eV": null, "lower_mark_eV": null, "upper_mark_eV": -1.9}, "Br 4p": {"electrons_per_atom": 5.6, "centre_eV": -2.19, "lower_mark_eV": -4.2, "upper_mark_eV": -1.1}}, "shares_within_0.3_eV_of_the_valence_band_top_percent": {"Br 4p": 63, "Ge 4s": 20, "Mn 3d": 12, "Ge 4p": 1, "the rest": 4}, "shares_within_0.3_eV_of_the_conduction_band_bottom_percent": {"Ge 4p": 45, "Mn 3d": 11, "Br 4p": 6, "the rest": 37}, "shares_of_the_highest_filled_state_percent": {"Br 4p": 66, "Ge 4s": 21, "Mn 3d": 9, "Ge 4p": 1, "the rest": 3}, "shares_of_the_lowest_empty_state_percent": {"Ge 4p": 50, "Br 4p": 3, "Mn 3d": 2, "the rest": 45}}, "ground_state": {"method": "r²SCAN+U+rVV10", "program": "our DFT code", "energy_above_hull_meV_per_atom": 31, "magnetic_order": "antiferromagnetic"}, "notes_on_the_results": {"notes": ["Part of Ge 4p lies far down, among the s bands, which pull its lower mark down to −14.5 eV, and can pull its centre too, which comes out at −5.14 eV, so neither is given as a value.", "The highest energy at which Rb 4p holds most of the states is −10.14 eV, and the next band begins 2.15 eV above that.", "The remaining notes are on the crystal's structure and ground state.", "In rougher runs, whose k-points may differ, another magnetic order lies only 1.9 meV per Mn above the one that is given, and has a gap in r²SCAN+U+rVV10 that is about 0.4 eV narrower."]}, "run_times": {"this_property": ["Our DFT code, r²SCAN+U+rVV10 single point with density of states (15 atoms, 48 k-points, 486-point k-mesh for the density of states, spin-polarised): 1.7 min on 16 vCPUs (Intel Xeon)."]}}